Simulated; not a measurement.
{"formula": "Ni5SnS", "space_group": "P4/mmm", "property": "band gap", "method": {"name": "HSE06, without phonons or spin–orbit coupling", "program": "dft", "known_error": "In our tests HSE06 left no gap in two magnets that are measured to have one of about 1 eV or more."}, "notes": ["The calculation keeps the crystal's symmetry, so it could miss a gap that needs orbitals or charges to order, or atoms to pair."], "caution": "The crystal's structure or ground state is in some doubt; see the notes after the results.", "values": {"band_gap_eV": 0.0, "sizes_of_the_largest_moments_within_atomic_spheres_μB": {"Ni": 0.33}}, "structure": {"cell": {"a": 3.681, "c": 6.309}, "sites": [["Ni", "1a", 0, 0, 0], ["Ni", "4i", 0, 0.5, 0.2974], ["Sn", "1c", 0.5, 0.5, 0], ["S", "1b", 0, 0, 0.5]], "relaxed_in": "r²SCAN", "starting_structure": "a calculated one from the Alexandria database"}, "ground_state": {"method": "r²SCAN", "program": "dft", "energy_above_hull_meV_per_atom": 38, "band_gap_eV": 0.0, "band_gap_with_spin_orbit_eV": 0.0, "magnetic_order": "ferromagnetic", "kind_of_order_is_decided_in_this_method": false}, "notes_on_the_results": {"notes": ["Neither spin has a gap at the Fermi level in HSE06.", "The remaining notes are on the crystal's structure and ground state.", "The magnetic order is undecided, since the lowest states are too close to rank with confidence. DFT often gives a metal weak moments that the real one lacks, so this one's may not be real."]}, "run_times": {"this_property": ["HSE06 single point with band energies (7 atoms, 216 k-points, bands at 7 k-points, spin-polarised): 8.8 min on 16 vCPUs (AMD EPYC).", "PBEsol+U single point (7 atoms, 32 k-points, spin-polarised): 7 s on 4 vCPUs (AMD EPYC).", "HSE06 single point (7 atoms, 216 k-points, spin-polarised): 2.7 min on 16 vCPUs (AMD EPYC).", "Together these used 3.1 vCPU-hours."]}}